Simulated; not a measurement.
{"formula": "Rb2ThF6", "space_group": "P-62m", "property": "point defect", "of": {"defect": "La on Th's site"}, "method": {"name": "r²SCAN supercell at one k-point, searched from several starting structures in PBEsol, relaxed in VASP, given its energies by single points in our DFT code, corrected for its size, and set against HSE06's band edges", "program": "VASP 6.6.1 for the supercells' structures, with our DFT code for their energies, our DFT code for the band edges and the permittivity, and pydefect 0.10.1 for the correction", "known_error": "Twenty-four acceptors' levels were 0.26 eV from measured ones on average, and mostly too deep; formation energies were 0.5 eV off for Schottky and Frenkel pairs, nearly all in halides, and a like calculation of neutral oxygen vacancies was 0.8 eV off. All those tests but the oxygen vacancies' had VASP's energies for the supercells, and not our DFT code's. The cells weren't relaxed again in our DFT code, which would usually change the energies only slightly. A capture's relaxation and emission peak are more sensitive to that."}, "notes": ["Charges from +3 to −1 were calculated, in a supercell of 54 atoms whose images lie 10.3 Å apart. There, at one mean-value k-point, away from Γ, VASP relaxed 17 defect structures with PBEsol, and then, with r²SCAN, the best at each charge that the defect held. A relaxation stops, often at its first step in the second functional, once it is predicted to gain under 4 meV more in the first or 8 meV in the second, and that gain is counted. One that runs out of steps may have up to 50 meV left. The size correction (after Kumagai and Oba) uses a static permittivity of 5.9 to 11.5 by axis.", "The remaining notes are on the crystal's structure and ground state.", "The gap of a halide in r²SCAN is typically 25 to 35% too narrow, by our tests."], "caution": "Some of these results are doubtful; see the notes after them.", "values": {"host_band_gap_eV": 8.72, "stable_charges": [1, 0, -1], "transition_levels": [{"charges": "+1/0", "above_valence_band_eV": 0.53, "below_conduction_band_eV": 8.19}, {"charges": "0/-1", "above_valence_band_eV": 1.44, "below_conduction_band_eV": 7.28}], "formation_energy_with_fermi_level_at_valence_band_top_eV": {"+1": null, "0": 1.39, "-1": 2.83}, "formation_energy_with_fermi_level_in_mid_gap_eV": -1.53, "growth_for_these_energies": {"favours_the_defect": "most", "chemical_potentials_from_elements_at_0_K_eV": {"La": -15.0, "Th": -18.98}, "in_equilibrium_with": ["F₂ gas at 1000 K and 1 bar", "solid Rb₅ThF₉ (structure by analogy)", "solid RbLaF₄ from the Materials Project"]}, "unpaired_electrons": {"+1": null, "0": 1, "-1": 0}, "capture_of_a_carrier": {"charge_before": 0, "captures": "electron", "zero_phonon_line_eV": 7.28, "relaxation_energy_eV": null, "mean_phonon_energy_meV": null, "huang_rhys_factor": null, "classical_barrier_to_nonradiative_capture_eV": null, "emission_peak_if_radiative_eV": null, "emission_width_at_300_K_eV": null}}, "structure": {"cell": {"a": 6.854, "c": 3.837}, "sites": [["Rb", "2c", "1/3", "2/3", 0], ["Th", "1b", 0, 0, 0.5], ["F", "3f", 0.2201, 0, 0], ["F", "3g", 0.6657, 0, 0.5]], "relaxed_in": "r²SCAN", "starting_structure": "a measured one from the Crystallography Open Database"}, "ground_state": {"method": "r²SCAN", "program": "our DFT code", "energy_above_hull_meV_per_atom": 0, "magnetic_order": "none"}, "notes_on_the_results": {"notes": ["Aligned by the mean electrostatic potential, HSE06's valence-band top lies 1.05 eV below r²SCAN's, and its conduction-band bottom 0.54 eV above r²SCAN's, whose gap is 7.13 eV with the supercell's settings. These values leave out spin–orbit coupling, which narrows the ground state's gap by 0.04 eV. Unless it is said below, a deep level stays put while those edges move, so its depth changes by that edge's shift.", "The formation energies and levels are from single points in our DFT code with r²SCAN, at the same k-point, on the structures that VASP relaxed: the perfect cell's and the defect's at charges of +2, +1, 0 and −1. The elements' energies are our DFT code's too, as the chemical potentials are. The structures, the spins, the orbitals that decide which states count and the relaxation that follows a capture are VASP's. So are r²SCAN's own gap and band edges above, and the energy by which the perfect crystal traps a carrier, which therefore compares only roughly with the energies here.", "At a charge of −1, it has 9 F at 2.36 to 2.54 Å, where Th had 9 F at 2.29 to 2.44 Å. At a charge of 0, with one unpaired electron and 80% of the atoms' spin on two F, it has 9 F at 2.32 to 2.59 Å, where Th had 9 F at 2.29 to 2.44 Å, and lies 0.3 Å off the site. At a charge of +1, it has 8 F at 2.29 to 2.57 Å, where Th had 9 F at 2.29 to 2.44 Å (of which 1 F is now 2.81 Å away), and lies 0.4 Å off the site, and one F atom has moved 1.5 Å off its site.", "At a charge of 0 the defect can capture an electron from the conduction-band bottom, which frees 7.28 eV. The energy that the atoms then give to phonons is too sensitive to the small forces that were left on the initial structure, so it isn't given, and nor is what follows from it. Any error in HSE06's gap passes into these energies. The electron is taken from its band's edge, though by this method it first traps itself in this crystal, by 1.18 eV, which would lower the zero-phonon line by as much.", "Where La has a partly filled d or f shell, its levels are less sure, since r²SCAN misplaces such a shell. Much of the conduction-band bottom lies on Th, whose 5f levels r²SCAN misplaces, so the defect's levels are less sure than usual.", "F₂ is taken as no richer than at 1000 K and 1 bar, and all else is at 0 K. With the Fermi level less than 5.89 eV below the conduction-band bottom its energy is below zero, so it would form until it had pushed the Fermi level back.", "The level (+1/0) lies inside r²SCAN's own valence band, and would leave the gap if it moved with that edge to HSE06's. By this method, the last hole at a charge of +1 is bound hardly more deeply, if at all, than one that traps itself in the perfect crystal, which gains 1.81 eV with its self-interaction avoided. So it may belong or pass to the host, and that charge may not be stable. This La has no valence electron left to give once the defect's charge is −1, so at +1 the further holes are on the host's atoms. Only the nearest neighbours are listed, so longer bonds may be left out. HSE06 often makes so wide a gap too narrow, by a few tenths of an eV or, in the widest, by over 2 eV, so levels may lie further from one edge or both than is given, and one just inside the true gap may be missed. The edges' error also passes into the formation energies of charged states, and of those with a shallow or localised carrier.", "With two or more holes, this defect may have a lower structure than the search found, since the atoms around it can then bond or move in more ways than were tried. So the values that this is likeliest to change aren't given, and the others are for the structures that were found."]}, "run_times": {"this_property": ["Our DFT code, r²SCAN single point (9 atoms, 96 k-points): 7 s on 4 vCPUs (AMD EPYC).", "Our DFT code, HSE06 single point with band energies (9 atoms, 45 k-points, bands at 3 k-points): 20 s on 16 vCPUs (AMD EPYC).", "Our DFT code, r²SCAN single point with band energies (9 atoms, 200 k-points, bands at 4 k-points): 10 s on 4 vCPUs (AMD EPYC).", "Our DFT code, r²SCAN DFPT Γ-point phonons, permittivity and Born charges with their ground state (9 atoms, 96 k-points, further k-points of its own for the field's response): 19 s on 16 vCPUs (AMD EPYC).", "pydefect, finite-size charge corrections, 19 runs: 1 to 4 s each on 4 vCPUs, summing to 41 s.", "Our DFT code, r²SCAN single point, 5 runs (54 atoms, 1 k-point): from 14 s (charged cell) to 60 s (spin-polarised, charged cell) on 4 vCPUs (Intel Xeon), summing to 2.2 min.", "Its runs, timed or not, include those on the perfect crystal, and any on an element, but not those behind its hull of competing phases."]}}